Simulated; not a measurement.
{"formula": "Na2CuF5", "space_group": "Imm2", "property": "magnetic ordering temperature, exchange couplings and magnons", "method": {"name": "r²SCAN fit to collinear orders' energies, with a classical Monte Carlo", "program": "The DFT code and UppASD 6.0.2", "known_error": "Our tests had too few crystals with such spins to give its error."}, "notes": ["The couplings are from the energies of collinear orders, with the relaxed crystal held. 14 runs were made, in cells of up to 32 atoms. The k-meshes have 24 to 48 points.", "The Curie–Weiss temperature is much rougher than an ordering temperature, and can have the wrong sign where couplings compete.", "With the same couplings, quantum spins S would have mean-field and Curie–Weiss temperatures (S + 1)/S times as large as these classical ones.", "The remaining notes are on the crystal's structure and ground state.", "r²SCAN can choose the wrong magnetic order, or give one to a crystal that really has none."], "caution": "Some of these results are doubtful; see the notes after them.", "structure": {"cell": {"a": 3.787, "b": 8.217, "c": 7.525}, "sites": [["Na", "4d", 0, 0.2691, 0], ["Cu", "2a", 0, 0, 0.2956], ["F", "2a", 0, 0, 0.0496], ["F", "2a", 0, 0, 0.5433], ["F", "2b", 0, 0.5, 0.8053], ["F", "4d", 0, 0.2283, 0.3031]], "relaxed_in": "r²SCAN", "starting_structure": "a calculated one from the Alexandria database"}, "values": {"neel_temperature_K": null}, "ground_state": {"method": "r²SCAN", "program": "dft", "energy_above_hull_meV_per_atom": 60, "magnetic_order": "antiferromagnetic"}, "notes_on_the_results": {"notes": ["This fit gave KCuF₃ five times its measured temperature, so with spins on Cu none of the figures below is given as a value.", "They are fitted to E = −Σ J e·e over pairs of unit vectors, so a positive J favours parallel spins. There are 4 couplings, out to 7.6 Å, which take in those of longer bonds. The fit misses the energies by 0.01 meV per spin, where those energies span 180 meV per spin. The spins are Cu 2.0 μB, by the orders' net moments.", "The chief couplings in meV, each with the first atom's number of such neighbours and how their spins lie: Cu–Cu −90.1 (2 at 3.79 Å, opposed), −0.07 (8 at 5.88 Å, half opposed), −0.08 (2 at 7.52 Å, opposed), −6.5 (2 at 7.57 Å, parallel).", "All of one atom's couplings add up to: Cu +167 meV. In such a sum each counts as positive where it favours this order. In the model, parallel spins lie 181 meV per spin above this order, with the structure held.", "In the model this order is stable against every small turn, so no spiral, canting or other order lies lower.", "In a classical Monte Carlo (UppASD) it orders at 30 K, against 647 K in mean field. Its couplings of over a twentieth of the strongest join the spins only into chains. The Monte Carlo's figure then rests on what little holds the order together, and on the shape of the sample that was simulated, so it isn't given as a value. Whether and where the real crystal orders would also depend on quantum fluctuations and on the anisotropy, which is left out. The Curie–Weiss temperature is −749 K for these classical spins.", "Magnons, by UppASD's linear spin-wave theory without anisotropy: their band is 155 meV wide, and long waves travel at 88 km/s in the fastest direction. The long waves' speed in the slowest direction couldn't be settled.", "The remaining notes are on the crystal's structure and ground state.", "Started from a learned potential's guess instead, DFT relaxes the crystal into another form, with space group Immm and 14.41 Å³ per atom, which is 11 meV per atom lower, and which the energy above the hull doesn't count.", "Without a U, the gap in r²SCAN of a compound with moments on an open d shell can be several times too narrow."]}, "run_times": {"this_property": ["r²SCAN single point, 8 runs (16 atoms, spin-polarised): from 18 s (40 k-points) to 43 s (48 k-points) on 4 vCPUs (Intel Xeon), summing to 3.8 min.", "r²SCAN single point, 6 runs (32 atoms, spin-polarised): from 12 s to 27 s (both of those: 24 k-points) on 16 vCPUs (Intel Xeon), summing to 1.9 min.", "UppASD, classical Heisenberg Monte Carlo temperature scan with the model's ground state and spin waves (2 spins and 14 couplings per cell, supercells of some thousands of spins): 25 s on 16 vCPUs (AMD EPYC).", "Together these used 52 vCPU-minutes."]}}